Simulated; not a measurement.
{"formula": "K2CdPb", "space_group": "Cmcm", "property": "lattice thermal conductivity", "of": {"temperature_K": 300}, "method": {"name": "the phonons' Boltzmann equation with three-phonon, four-phonon and isotope scattering, and wave-like tunnelling between branches, on forces from r²SCAN", "program": "The DFT code, phono3py 4.13 and FourPhonon 1.3, with our own scripts for the force constants", "known_error": "In our test of r²SCAN near 300 K on 7 crystals with such strongly damped phonons, it was typically a factor of 1.4 from the measured value, and mostly too low."}, "notes": ["The conductivity is a mean over directions, for the perfect lattice as it is at 0 K, whether or not that survives to this temperature.", "The force constants were fitted to the forces in 140 randomly displaced supercells, without the long-range forces of Born charges, for which the crystal's gap in r²SCAN is too narrow.", "The strongest bonds set the cubic forces' share, which says little of a loosely held atom.", "The carriers' medians are weighted by the heat that each mode carries, and that of the free path needn't be the product of the other two. These medians follow whichever modes still carry the heat, so more scattering can raise them.", "Branches are counted from the lowest at each wavevector.", "The phonons' mesh has 1,386 wavevectors, and a listed mode's share of the heat is that of all its equivalent wavevectors together. The modes nearest Γ also stand for the longer waves that the mesh misses, so their shares, and those of the lowest frequencies, depend on the mesh.", "Tunnelling between branches is in the conductivity, and is left out of the shares of the heat and of the medians.", "Wavevectors q are in the reciprocal axes of the conventional cell.", "The vibrations are calculated without spin–orbit coupling, which can shift them with such heavy atoms.", "The remaining notes are on the crystal's structure and ground state.", "A measured crystal that otherwise matches it is reported with a distortion to a lower symmetry, which the calculated one lacks.", "The crystal's relaxation began in space group Ama2 with 8 atoms in the primitive cell, and ended within 0.03 Å of the higher symmetry of space group Cmcm.", "The ground state's two gaps alone don't show whether spin–orbit coupling has inverted the bands.", "Without spin–orbit coupling, the gap in r²SCAN of a compound of Pb, Bi or Po can be far wider than the real one, as it is in PbTe and Bi₂Te₃."], "caution": "Some of these results are doubtful; see the notes after them.", "values": {"conductivity_W_per_m_K": 0.61, "conductivity_by_axis_W_per_m_K": {"a": 0.58, "b": 0.56, "c": 0.69}, "isotopically_pure_conductivity_W_per_m_K": 0.61, "conductivity_in_100_nm_grains_W_per_m_K": 0.48, "conductivity_by_axis_within_one_100_nm_grain_W_per_m_K": {"a": 0.44, "b": 0.42, "c": 0.58}, "frequency_below_which_heat_is_carried_in_100_nm_grains_cm-1": {"50%": 24, "90%": 87}, "percent_of_heat_by_the_lowest_three_branches_in_100_nm_grains": 73, "lattice_thermal_diffusivity_mm2_per_s": 0.58, "isochoric_heat_capacity_MJ_per_m3_K": 1.05, "heat_carriers": {"median_free_path_nm": 17, "median_speed_km_per_s": 1.2, "median_lifetime_ps": 11, "percent_of_heat_capacity_that_carries_half_the_heat": 0.98}, "frequency_below_which_heat_is_carried_cm-1": {"50%": 21, "90%": 80}, "percent_of_heat_by_frequency_cm-1": {"0 to 20": 47, "20 to 40": 34, "40 to 60": 3, "60 to 80": 6, "80 to 100": 5, "100 to 120": 2, "over 120": 3}, "percent_of_heat_by_branch": {"1": 25, "2": 28, "3": 25, "4": 2, "5": 0, "6": 0, "7 to 24": 18}, "modes_that_carry_the_most_heat": [{"branch": 3, "at": "q = (1/7, 0, 0)", "equivalent_wavevectors": 2, "frequency_cm-1": 11, "speed_km_per_s": 2.5, "lifetime_ps": 63, "percent_of_heat": 2.5}, {"branch": 2, "at": "q = (1/7, 1/9, 1/11)", "equivalent_wavevectors": 8, "frequency_cm-1": 12, "speed_km_per_s": 1.7, "lifetime_ps": 34, "percent_of_heat": 2.1}, {"branch": 2, "at": "q = (0, 1/9, 0)", "equivalent_wavevectors": 2, "frequency_cm-1": 8, "speed_km_per_s": 1.8, "lifetime_ps": 100, "percent_of_heat": 2.0}, {"branch": 3, "at": "q = (1/7, 1/9, 1/11)", "equivalent_wavevectors": 8, "frequency_cm-1": 18, "speed_km_per_s": 2.3, "lifetime_ps": 19, "percent_of_heat": 1.9}, {"branch": 3, "at": "q = (0, 1/9, 0)", "equivalent_wavevectors": 2, "frequency_cm-1": 11, "speed_km_per_s": 2.5, "lifetime_ps": 51, "percent_of_heat": 1.9}, {"branch": 2, "at": "q = (0, 0, 1/11)", "equivalent_wavevectors": 2, "frequency_cm-1": 8, "speed_km_per_s": 1.7, "lifetime_ps": 84, "percent_of_heat": 1.7}, {"branch": 1, "at": "q = (1/7, 1/9, 0)", "equivalent_wavevectors": 4, "frequency_cm-1": 9, "speed_km_per_s": 1.6, "lifetime_ps": 61, "percent_of_heat": 1.7}, {"branch": 2, "at": "q = (1/7, 1/9, 0)", "equivalent_wavevectors": 4, "frequency_cm-1": 10, "speed_km_per_s": 1.6, "lifetime_ps": 61, "percent_of_heat": 1.6}], "heat_capacity_weighted_anharmonic_linewidth_percent_of_frequency": 4.1, "cubic_forces_at_classical_thermal_displacements_percent_of_harmonic": 28, "four_phonon_percent_of_heat_carrying_phonons_scattering": 12, "tunnelling_percent_of_conductivity": 11}, "structure": {"cell": {"a": 11.027, "b": 8.646, "c": 6.504}, "sites": [["K", "8g", 0.1736, 0.354, 0.25], ["Cd", "4a", 0, 0, 0], ["Pb", "4c", 0, 0.7285, 0.25]], "relaxed_in": "r²SCAN", "starting_structure": "a measured one from the Crystallography Open Database"}, "ground_state": {"method": "r²SCAN", "program": "dft", "energy_above_hull_meV_per_atom": 0, "magnetic_order": "none"}, "notes_on_the_results": {"notes": ["The conductivity would be 14% higher without four-phonon scattering, and unchanged in the relaxation-time approximation.", "Our own correction for the longest sound waves, which phono3py's mesh samples poorly, gives 10% of the conductivity.", "The grains' walls are taken to scatter every phonon. The conductivity in grains includes 0.07 W/(m K) of tunnelling, which was calculated again with the walls' scattering added to the modes' widths. The values by axis within one grain include tunnelling.", "Tunnelling isn't calculated again for the mean values without four-phonon scattering and with one isotope of each element, but is held at 0.07 W/(m K).", "By the fitted force constants, the lowest optical mode at Γ is 39 cm⁻¹, moving the atoms mostly along a, with 92% of its kinetic energy on Pb; and the lowest mode of the waves that double the cell, at the zone-boundary point q = (1, 0, 0), is 25 cm⁻¹, moving the atoms mostly along b, with 61% of its kinetic energy on Pb and 33% on Cd. Under 40 cm⁻¹ the fit can be off by tens of cm⁻¹, and can hide a weak instability. A mode can be low because its atoms are heavy, so these shares needn't show which atom is held most loosely.", "At 300 K its phonons are strongly damped. Heat then also shifts their frequencies, which is left out, and can change the value by a third or more.", "A separate calculation of its harmonic spectrum, by frozen waves, found no imaginary mode at its own wavevectors."]}, "run_times": {"this_property": ["Drawing of randomly displaced supercells: 1 s on 4 vCPUs (AMD EPYC).", "r²SCAN single point, 144 runs: from 15 s (24 atoms, 24 k-points) to 58 s (32 atoms, 24 k-points) on 16 vCPUs, summing to 60 min.", "phono3py and FourPhonon, phonon Boltzmann transport with three-phonon scattering and randomly sampled four-phonon processes, after a fit of force constants to given forces (8 atoms, 1,386 three-phonon q-points): 4.1 min on 16 vCPUs (AMD EPYC).", "Together these used 17 vCPU-hours."]}}